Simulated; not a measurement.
{"formula": "Rb3PaU2O9", "space_group": "P-3m1", "property": "electric field gradients and quadrupole couplings", "method": {"name": "r²SCAN", "program": "dft", "known_error": "In our tests on 74 crystals, none a known magnet or with a U, 83 quadrupole couplings lay typically 10% from the measured ones, but small ones can be far off, and in four salts with nearly degenerate d orbitals Fe's Mössbauer splittings were mostly 1.6 to 3 times too large."}, "notes": ["The gradients are for atoms at rest. Vzz is the tensor's principal value of largest size. A coupling is the size of eQVzz/h, for the isotope's tabulated quadrupole moment Q (Stone, IAEA, INDC(NDS)-0833, 2021). A site's number counts its element's sites in the structure's order.", "Spin–orbit coupling is left out, which can move the gradients at and beside Pa and U. In our tests it moved some heavy elements' by next to nothing, and Bi's in Bi₂Se₃ by over half.", "The gradients are those of the magnetic state, whose order, uneven filling of the orbitals or slight distortion can give a site a gradient or an asymmetry that the structure's symmetry forbids. Where it makes a site's atoms differ, the largest is given. An NQR line leaves out the hyperfine field of that order, which would split it.", "The remaining notes are on the crystal's structure and ground state.", "Few compounds of Pa have been made, so a missing competing phase is likelier than usual.", "A partly filled 5f shell has several states in r²SCAN, and a calculation can end in one that is up to 0.1 eV per atom above the lowest, with another gap and another ranking of the magnetic orders.", "The ground state's moments on uranium are the spins alone, without the orbital moments that spin–orbit coupling brings. The real moments on uranium, and their order, may be quite different, or they may vanish.", "r²SCAN puts the filled 5f levels of uranium too high and the empty ones too low, so the real gap may be much wider than r²SCAN's, as it was by 1.5 to 2 eV in our tests of three dioxides.", "With spin–orbit coupling a gap in r²SCAN is usually too narrow, so it needn't be nearer the real one than the gap without.", "r²SCAN can choose the wrong magnetic order, or give one to a crystal that really has none."], "values": {"sites": {"Rb1": {"Vzz_1e21_V_per_m2": 0.47, "asymmetry": 0.0, "Vzz_axis": "along c", "isotope": "87Rb", "quadrupole_coupling_size_MHz": 1.53, "highest_NQR_line_MHz": 0.765}, "Rb2": {"Vzz_1e21_V_per_m2": -0.23, "asymmetry": 0.0, "Vzz_axis": "along c", "isotope": "87Rb", "quadrupole_coupling_size_MHz": 0.74, "highest_NQR_line_MHz": 0.37}, "Pa": {"Vzz_1e21_V_per_m2": null}, "U": {"Vzz_1e21_V_per_m2": null}, "O1": {"Vzz_1e21_V_per_m2": 1.67, "asymmetry": 0.0, "isotope": "17O", "quadrupole_coupling_size_MHz": 1.03, "highest_NQR_line_MHz": 0.31}, "O2": {"Vzz_1e21_V_per_m2": 1.1, "asymmetry": 0.0, "isotope": "17O", "quadrupole_coupling_size_MHz": 0.678, "highest_NQR_line_MHz": 0.203}}}, "structure": {"cell": {"a": 6.149, "c": 7.532}, "sites": [["Rb", "1a", 0, 0, 0], ["Rb", "2d", "1/3", "2/3", 0.3323], ["Pa", "1b", 0, 0, 0.5], ["U", "2d", "1/3", "2/3", 0.8346], ["O", "3e", 0.5, 0, 0], ["O", "6i", 0.1676, 0.8324, 0.668]], "relaxed_in": "r²SCAN", "starting_structure": "a calculated one from the Alexandria database"}, "ground_state": {"method": "r²SCAN", "program": "dft", "energy_above_hull_meV_per_atom": 0, "magnetic_order": "antiferromagnetic"}, "notes_on_the_results": {"notes": ["In 10²¹ V/m², Vzz comes out as −0.78 (asymmetry 0.00) at Pa and +0.32 (asymmetry 0.00) at U. That isn't given as a value, since the f shell may be partly filled, and this calculation can't be relied on for which of its orbitals are filled."]}, "run_times": {"this_property": ["r²SCAN single point with electric field gradients (15 atoms, 144 k-points, spin-polarised): 94 s on 4 vCPUs (Intel Xeon)."]}}